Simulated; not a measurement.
{"material": "amorphous Ta₉₅Al₅ oxide", "nominal_atomic_percent": {"Al": 1.45, "O": 71.01, "Ta": 27.54}, "how_its_cells_were_made": "The learned potential PET-MAD-S 1.6 cooled 6 melts of about 100 atoms (starting temperature 4200 to 4500 K) at 92 to 98 K/ps, with its pressure corrected to DFT's, to 45% of their starting temperature, and then to 300 K in a few ps. VASP, in r²SCAN+rVV10 without spin, then relaxed each glass's atoms and volume at 0 K. Springs kept the hot anions from pairing. So fast a quench leaves more disorder than a real glass has, and the composition may really crystallise or unmix.", "cell": "Number 5 of 6. One cell's values scatter about the glass's.", "atoms_in_the_cell": {"Al": 1, "O": 69, "Ta": 27}, "structure": {"method": "A learned potential's quench, last relaxed in r²SCAN+rVV10 by our DFT code.", "cubic_cell_side_angstrom": 11.142, "positions_angstrom": {"Al": [[1.87, 10.51, 0.33]], "O": [[2.47, 9.32, 8.19], [9.33, 9.78, 9.02], [9.37, 8.9, 6.37], [4.66, 5.17, 10.4], [3.82, 3.63, 7.17], [2.6, 7.94, 6.05], [5.99, 10.74, 0.78], [0.92, 6.2, 1.64], [5.26, 8.8, 7.25], [9.87, 5.57, 2.66], [2.56, 0.56, 10.1], [7.46, 7.42, 7.27], [2.95, 3.23, 9.43], [0.09, 1.47, 11.11], [9.31, 0.67, 5.62], [6.46, 7.04, 1.06], [10.27, 8.23, 3.31], [3.12, 3.14, 1.0], [6.94, 8.71, 2.84], [4.44, 8.0, 3.71], [7.51, 4.57, 2.11], [0.23, 1.8, 4.23], [1.88, 7.78, 3.49], [3.12, 4.22, 3.67], [4.94, 5.47, 2.06], [3.35, 10.63, 3.24], [2.06, 5.37, 8.01], [2.64, 1.72, 4.12], [9.53, 7.21, 8.91], [1.2, 3.28, 6.13], [4.99, 11.1, 8.92], [9.76, 3.71, 9.35], [0.1, 10.65, 7.39], [0.66, 10.13, 10.1], [8.82, 10.5, 3.52], [7.64, 4.24, 10.67], [0.8, 1.97, 8.83], [7.26, 10.67, 7.12], [0.7, 3.59, 2.47], [10.3, 8.39, 0.58], [5.23, 1.19, 6.04], [3.36, 9.54, 0.15], [8.66, 10.19, 1.04], [5.09, 2.36, 3.36], [1.3, 10.17, 4.5], [6.83, 6.08, 4.1], [8.91, 3.21, 4.2], [0.18, 7.08, 6.9], [0.75, 5.33, 4.51], [2.68, 0.95, 7.28], [4.09, 10.26, 5.59], [10.66, 0.45, 2.52], [8.89, 5.26, 7.57], [6.01, 11.09, 3.67], [8.29, 1.65, 10.73], [7.91, 1.44, 2.44], [9.58, 3.33, 1.17], [9.26, 6.18, 5.08], [5.84, 3.28, 0.91], [2.09, 0.9, 1.36], [3.79, 6.98, 8.54], [5.54, 5.49, 7.78], [9.91, 5.78, 10.98], [5.74, 8.55, 9.89], [7.04, 6.33, 9.77], [9.32, 1.14, 8.23], [0.97, 9.87, 1.76], [0.91, 3.96, 10.87], [0.94, 7.63, 9.4]], "Ta": [[5.94, 7.31, 8.28], [4.32, 3.66, 2.27], [0.36, 6.75, 3.33], [9.41, 6.99, 6.79], [8.47, 4.98, 3.74], [9.23, 10.58, 7.23], [5.87, 7.13, 2.91], [2.92, 9.0, 4.54], [4.48, 0.78, 4.34], [1.43, 3.55, 4.2], [9.94, 1.95, 9.74], [3.89, 4.96, 8.59], [8.79, 5.42, 9.45], [4.95, 10.05, 10.53], [7.23, 10.49, 2.32], [6.2, 5.32, 0.29], [5.4, 10.68, 7.11], [10.52, 8.59, 9.92], [2.2, 2.73, 7.59], [9.48, 1.3, 3.93], [7.8, 2.77, 1.03], [1.87, 2.25, 10.9], [10.97, 4.71, 1.01], [1.6, 10.9, 8.43], [1.93, 7.32, 7.79], [10.18, 9.68, 2.1], [1.46, 0.4, 3.19]]}}, "density": {"method": "The volume that VASP's r²SCAN+rVV10 gave after the learned potential's quench.", "known_error": "It was 4% from the measured density (root mean square) in 45 oxide glasses and dense films.", "g_per_cm3": 7.22}, "thermal_conductivity": {"method": "Calculated by the harmonic theory of Allen and Feldman, in r²SCAN+rVV10 without spin, by our plane-wave PAW DFT code. That relaxed the cell's atoms again at its volume, to 0.003 eV/Å, and found its force constants by perturbation theory, at 500 eV and Γ. They were interpolated to 4×4×4 wavevectors, with the long-ranged forces of the Born charges. A mode's diffusivity sums its couplings to the others by the heat flux, and we gave that sum's delta function a Gaussian's standard deviation of 1.2 meV, which is four spacings of the lower half of the modes. The modes have Bose–Einstein statistics, and the structure is frozen at every temperature. Anharmonicity, the long free paths of sound waves, any electrons' heat and a film's interfaces are left out.", "known_error": "It usually reads low, and it failed its check on films. For about 55 bulk oxide glasses at room temperature, it gave a median 0.8 of the measured value, and 0.65 to 1.1 for eight in ten. About a quarter of those were measured as diffusivities, which we multiplied by our own heat capacities. For 19 oxide and nitride films the median was 0.8 too, but that range was 0.5 to 1.6, and it predicted the changes between one laboratory's films no better than assuming none. In–Zn and In–Ga–Zn oxides read 0.45 to 0.75, and no oxide of Hf or Zr could be checked. Other temperatures are nearly unchecked, and the cold values can be much lower still, as Si₃N₄'s was at 100 K.", "cautions": ["Some of these results are doubtful; see the notes after them."], "at_300_k_w_per_m_k": 0.606, "along_x_y_and_z_at_300_k_w_per_m_k": [0.639, 0.639, 0.539], "by_temperature_w_per_m_k": {"100 K": 0.32, "150 K": 0.428, "200 K": 0.506, "250 K": 0.563, "300 K": 0.606, "400 K": 0.662, "500 K": 0.695, "600 K": 0.715}, "notes_on_the_results": {"cautions": ["In this cell, some interpolated modes away from Γ are imaginary, and are left out."]}}, "dielectric_response": {"method": "Perturbation theory in r²SCAN+rVV10 by our DFT code, on a shifted 2×2×2 mesh, with the ions' part from the harmonic modes at Γ. One soft mode can dominate that part in a cell.", "known_error": "These weren't themselves checked against measurements. In 356 oxide cells both constants were a median 2% above those of a method in VASP, whose static constant erred by about 25% against measured oxides. That one was 1.6 to 1.8 times too high for five of nine films with much La or Zr, and only 0.4 to 0.6 of the four highest measured constants, those of Nb₂O₅, SrTa₂O₆, LaLuO₃ and a bismuth borate.", "electronic_dielectric_constant": 4.15, "static_dielectric_constant": 17.7, "mean_born_charges_e": {"Al": 3.09, "O": -2.46, "Ta": 6.16}}, "run_times": ["r²SCAN+rVV10 relaxation, perturbation theory with a field and Allen–Feldman sums in our DFT code (97 atoms): 523 s on 16 vCPUs (AMD EPYC)."]}